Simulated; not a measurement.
{"formula": "Rb2PtPo2", "space_group": "Immm", "property": "orbital make-up of the electronic states", "method": {"name": "r²SCAN+rVV10, with Löwdin's projections of the states", "program": "our DFT code", "known_error": "In our tests on 61 crystals, our DFT code and VASP agreed within 0.05 eV on a centre and 1 point on a share nine times in ten, but another choice of orbitals often changes a share by 10 to 60% of itself, and typically moves a centre by 0.1 eV, or by 0.3 for an early metal's d and 0.7 for a metal's p."}, "notes": ["Our DFT code projects the states on free atoms' orbitals, made orthogonal by Löwdin's method, and our own script averages over energy, so counts and shares are approximate.", "A shell's centre is the mean energy of the middle 80% of its filled states, over all its element's atoms, and its marks are the means around their 10% and 90% points. Its count includes its share of the bonds, so a formally empty shell has one too.", "Energies are from the valence-band top, and states are counted down to −12 eV, or −17 for Rb 4p and Po 6p. A shell may have gaps between its marks, so its centre is a mean and needn't be a level. Weight in a distant band can pull a mark far out, and the centre too.", "The shares of the highest filled and the lowest empty state are means over any states that are degenerate with them. Those within 0.3 eV can differ, since a flatter band nearby can outweigh that state.", "The rest of the states lies in shells that aren't named, such as most elements' outer s, or in no orbital, as between the atoms. Most metals' empty p shells aren't projected on, so their neighbours' counts and shares take in part of that weight.", "These states are calculated without spin–orbit coupling, which would split Po 6p, Pt 5d and Rb 4p, and could mix or swap the make-up of the band edges.", "The remaining notes are on the crystal's structure and ground state.", "Nearly all the compounds of Po from which the hull is built are copies of like elements' compounds, so a missing competing phase is likelier than usual.", "The ground state's two gaps alone don't show whether spin–orbit coupling has inverted the bands.", "Without spin–orbit coupling, the gap in r²SCAN+rVV10 of a compound of Pb, Bi or Po can be far wider than the real one, as it is in PbTe and Bi₂Te₃.", "With spin–orbit coupling a gap in r²SCAN+rVV10 is usually too narrow, unless the bands are inverted, so it needn't be nearer the real one than the gap without."], "structure": {"cell": {"a": 4.091, "b": 8.19, "c": 10.916}, "sites": [["Rb", "4i", 0, 0, 0.2906], ["Pt", "2b", 0, 0.5, 0.5], ["Po", "4g", 0, 0.2231, 0]], "relaxed_in": "r²SCAN+rVV10", "starting_structure": "a guess, made by putting other elements into another crystal's structure, with its cell estimated from like compounds, by learned potentials and a fit to DFT's volumes"}, "values": {"filled_shells": {"Rb 4p": {"electrons_per_atom": 6.0, "centre_eV": -11.62, "lower_mark_eV": -11.9, "upper_mark_eV": -11.5}, "Pt 5d": {"electrons_per_atom": 9.1, "centre_eV": -2.21, "lower_mark_eV": -3.8, "upper_mark_eV": -0.7}, "Po 6p": {"electrons_per_atom": 4.7, "centre_eV": -2.01, "lower_mark_eV": -4.3, "upper_mark_eV": -0.3}}, "shares_within_0.3_eV_of_the_valence_band_top_percent": {"Po 6p": 63, "Pt 5d": 31, "the rest": 6}, "shares_within_0.3_eV_of_the_conduction_band_bottom_percent": {"Po 6p": 45, "Pt 5d": 32, "the rest": 22}, "shares_of_the_highest_filled_state_percent": {"Po 6p": 97, "the rest": 3}, "shares_of_the_lowest_empty_state_percent": {"Po 6p": 40, "Pt 5d": 34, "the rest": 26}}, "ground_state": {"method": "r²SCAN+rVV10", "program": "our DFT code", "energy_above_hull_meV_per_atom": 0, "magnetic_order": "none"}, "notes_on_the_results": {"notes": ["The highest energy at which Rb 4p holds most of the states is −11.37 eV, and the next band begins 6.35 eV above that."]}, "run_times": {"this_property": ["Our DFT code, r²SCAN+rVV10 single point with density of states (5 atoms, 8×8×8 k-mesh, 15×15×15 k-mesh for the density of states): 60 s on 16 vCPUs (Intel Xeon)."]}}